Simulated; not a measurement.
{"formula": "V2Ni5Ru", "space_group": "Pbam", "property": "electric field gradients and quadrupole couplings", "method": {"name": "r²SCAN", "program": "our DFT code", "known_error": "In our tests on 74 crystals, 83 quadrupole couplings of various elements lay typically 10% from the measured ones, and within 25% four times in five, though small ones can be far off."}, "notes": ["The gradients are for atoms at rest. Vzz is the tensor's principal value of largest size. A coupling is the size of eQVzz/h, for the isotope's tabulated quadrupole moment Q (Stone, IAEA, INDC(NDS)-0833, 2021). A site's number counts its element's sites in the structure's order."], "caution": "Some of these results are doubtful; see the notes after them.", "structure": {"cell": {"a": 5.091, "b": 10.136, "c": 3.508}, "sites": [["V", "4g", 0.2418, 0.3755, 0], ["Ni", "2b", 0, 0, 0.5], ["Ni", "4g", 0.2335, 0.1302, 0], ["Ni", "4h", 0.0214, 0.7526, 0.5], ["Ru", "2d", 0, 0.5, 0.5]], "relaxed_in": "r²SCAN", "starting_structure": "a calculated one from the Alexandria database"}, "values": {"sites": {"V": {"Vzz_1e21_V_per_m2": -0.44, "asymmetry": 0.91, "Vzz_axis": "along c", "isotope": "51V", "quadrupole_coupling_size_MHz": 0.549, "highest_NQR_line_MHz": 0.107}, "Ni1": {"Vzz_1e21_V_per_m2": -2.76, "asymmetry": 0.68, "isotope": "61Ni", "quadrupole_coupling_size_MHz": 10.8, "highest_NQR_line_MHz": 5.82}, "Ni2": {"Vzz_1e21_V_per_m2": -2.76, "asymmetry": 0.37, "isotope": "61Ni", "quadrupole_coupling_size_MHz": 10.8, "highest_NQR_line_MHz": 5.54}, "Ni3": {"Vzz_1e21_V_per_m2": -2.35, "asymmetry": 0.14, "isotope": "61Ni", "quadrupole_coupling_size_MHz": 9.21, "highest_NQR_line_MHz": 4.62}, "Ru": {"Vzz_1e21_V_per_m2": -6.73, "asymmetry": 0.15, "isotope": "101Ru", "quadrupole_coupling_size_MHz": 74.9, "highest_NQR_line_MHz": 22.4}}}, "ground_state": {"method": "r²SCAN", "program": "our DFT code", "energy_above_hull_meV_per_atom": 14, "magnetic_order": "none"}, "notes_on_the_results": {"notes": ["By Löwdin's projections, V's d orbitals hold 3.93 electrons, and dxy + dx²−y² − (dxz + dyz)/2 − dz² is −0.03, with z along the axis of Vzz. These counts move charge from anions to cations, so they compare only between sites with like neighbours, and to about 0.03 electron. A positive imbalance makes Vzz more positive, but uneven p orbitals, which aren't counted, often outweigh it.", "The gradient at Ni1, Ni2 and Ni3 is less sure than the known error says. In our repeats of gradients over 0.3 × 10²¹ V/m² that passed our other checks, our DFT code's and VASP's sizes differed by over a quarter at 17 of 48 sites of Ni and 12 of 44 of Ir, against 4% of all others.", "At Ni1, Ni2, Ni3 and Ru, a coarser mesh of k-points may change the gradient by up to a quarter, or by 0.04 × 10²¹ V/m² where it is small.", "Where the asymmetry is near 1, Vzz's sign and axis say little."]}, "run_times": {"this_property": ["Our DFT code, r²SCAN single point with electric field gradients, 2 runs (16 atoms): 44 s (512 k-points) and 76 s (1,080 k-points) on 16 vCPUs (Intel Xeon).", "Our DFT code, r²SCAN single point (16 atoms, 512 k-points): 52 s on 16 vCPUs (Intel Xeon).", "Together these used 46 vCPU-minutes."]}}